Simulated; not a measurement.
{"step": "Ir(MeCp)(cod)* → Ir(cod)* + (MeCp)*", "covered_by": "NH*, 14 in the cell, or 7.7 a nm²", "abbreviations": {"MeCp": "methylcyclopentadienyl, C6H7", "cod": "1,5-cyclooctadiene, C8H12"}, "face": "Ir(211)", "about": "Part of a network of reactions for the thermal atomic layer deposition of Ir on itself. The slab was cut from the crystal at rev-vdW-DF2's lattice (a = 3.859 Å), and is 8.5 Å thick, with its lowest 50% of atoms held. It has (111) terraces three atoms wide, between (100) steps. In rev-vdW-DF2's tests of this slab with Cl, CO and an adatom, a finer k-mesh than the energies' moved an energy of adsorption by up to 0.008 eV (0.4%), a wider cell (where the site was the same) by 0.009 eV (0.5%), and more held layers by 0.02 eV (1.2%), where the percentages are of those energies' mean size.", "method": "Plane-wave PAW DFT in our DFT code. rev-vdW-DF2 made the structures and vibrations, from starts that learned potentials proposed, and r²SCAN+rVV10, optB88-vdW and RPBE are single points on those structures. optB88-vdW is close kin to rev-vdW-DF2, so their agreement shows little. RPBE has no dispersion, so it binds large fragments too weakly, to the slab and to each other. A star marks what is adsorbed. Energies are electronic, with no zero-point energy unless they say so. PET-MAD ran with D3 dispersion. The slab is Ir120, with its lowest 60 atoms held, in a cell of 1.82 nm² by 27.5 Å, with a dipole correction. Its k-mesh is 2×2 shifted for structures and 2×2 shifted for energies, which are extrapolated from a Gaussian smearing of 0.2 eV. Each energy had a search for lower electronic states. rev-vdW-DF2's also tested for a magnet, and the other methods have spin only where it found one. In a bond or a structure the slab's atoms are marked (s) and the layer's (l), and z is from the slab's highest atom under the layer alone. Atoms count as bonded within 1.22 times the sum of their covalent radii plus 0.1 Å, and hollows of different stacking aren't told apart. Wavenumbers are with the slab held still, so by the reduced mass the stretch of a bond to one of its atoms is too low, by up to about half where that atom is much the lighter. The layer is held still too, so the stretch of a heavy atom's bond to one of its light atoms can be several times too low. The layer's copies are spectators, and whatever the equation names is added to them. Every structure has that same count, which stay whole on the slab but are arranged anew, and its energy is taken against the layer alone, as its own search arranged it, which needn't be the lowest way. What is added can squeeze the spectators into the rest of a small cell, which can cost more than on a wide face at this coverage. Only a metal atom that is added, bare or in a complex, may bond to spectators, and not if one of its ligands is their like. Any other bond to one counts as another species, and so as another step. Whether such a layer would form, or last at a process's temperature, isn't tested here. Each reactant and product is at its lowest found, in a cell of its own with the whole layer. But Ir(MeCp)(cod)* was sought by landing the free molecule, so a lower form may lie behind a barrier. A path may pass through such a form, and the values still count from the given one.", "the_layer_alone_in_rev-vdW-DF2": {"copies_by_their_bonds": {"N to 2 Ir": 7, "N to 3 Ir": 7}}, "search": "The learned potential PET-MAD began 32 scans, tried tops in 64 further arrangements of the spectators, and refined the lowest. DFT tried 1 of its lowest paths, and a lower one may exist. Moves between sites, of the spectators too, are taken to be faster than the step.", "known_errors": ["Against 15 barriers of small molecules on Ru, Rh, Ir and NiAl, derived from measurements (three are those of functionals that match molecular beams, one of them RPBE), the mean absolute error was 0.41 eV (46% of the mean size) in rev-vdW-DF2, 0.50 (55%) in r²SCAN+rVV10, 0.35 (39%) in optB88-vdW and 0.16 (18%) in RPBE. On average rev-vdW-DF2 put the 7 from the gas 0.56 eV (77%) too low, the 5 splittings on the surface 0.29 eV (31%) too low and the 3 recombinations 0.28 eV (22%) too high. In rev-vdW-DF2, 29 differences between them of over 0.2 eV (0.87 on average) were 58% off, and 86% had the right sign. So rev-vdW-DF2 missed our pass mark (0.2 eV and 25%, with differences under 50% off and 85% right in sign). RPBE met it. Trends between faces are barely tested. No measured case had a halogen, a precursor or a large ligand, or was on Mo or a silicide.", "In all 26 whole reactions that were checked against tabulated enthalpies (of metal halides, carbonyls and RuO₄), all four methods put the way from the gaseous precursor to the film too far uphill, by a mean 1.6 to 1.9 eV a molecule (47% to 57% of the mean size). Their spread doesn't show this error, and how it's shared among the steps is unknown.", "That check is of clean faces. Among spectators only two values were checked, water's binding among O on Ru and CO's barrier to burning among O on Rh (with 0.44 of a layer, against the measured 0.5), and the mean absolute error was 0.18 eV (20% of the mean size) in rev-vdW-DF2, 0.33 (37%) in r²SCAN+rVV10, 0.18 (21%) in optB88-vdW and 0.27 (30%) in RPBE. These are too few for a pass.", "A lower arrangement may exist. A fragment that is no step's reactant has seldom had such a start.", "Of 161 random states and tops on covered faces, a search twice as long from another seed found one lower by over 0.1 eV for 29 (18%), by 1.12 eV at most, and only a higher one for 25. It found one for 1 of the 2 that had none.", "In 14 random cases with no spin in the narrower cells, VASP's r²SCAN+rVV10 gave the saddles' heights over their two ends within 0.008 eV of this program's on average (1.0% of their mean size), and 0.04 eV at worst."], "outcome": "The top is a saddle that was converged on DFT's forces, with a negative curvature along its mode. DFT relaxations from its two sides gave the structures before and after it. Those could stop at 0.05 eV/Å, so either may be a shelf and no true minimum.", "top_above_the_reactants_eV": {"covered": {"rev-vdW-DF2": 0.75, "r²SCAN+rVV10": 0.3, "optB88-vdW": 1.13, "RPBE": 3.6, "range": "3.30 eV, 228% of their mean size (0.83 eV without RPBE)"}, "clean": {"rev-vdW-DF2": 0.29, "r²SCAN+rVV10": 0.26, "optB88-vdW": 0.37, "RPBE": 0.3}}, "top_above_the_free_molecule_eV": {"covered": {"rev-vdW-DF2": -0.26, "r²SCAN+rVV10": -0.97, "optB88-vdW": -0.13, "RPBE": 4.08, "range": "5.05 eV, 371% of their mean size (0.84 eV without RPBE)", "signs": "differ, but only by RPBE's"}, "clean": {"rev-vdW-DF2": -4.08, "r²SCAN+rVV10": -4.81, "optB88-vdW": -3.88, "RPBE": -0.83}}, "rise_of_the_top_from_the_clean_face_eV": {"rev-vdW-DF2": 3.81, "r²SCAN+rVV10": 3.84, "optB88-vdW": 3.74, "RPBE": 4.91, "range": "1.17 eV, 29% of their mean size (0.10 eV without RPBE)", "signs": "agree"}, "rates": {"about": "By transition-state theory, at kT/h over the highest in free energy of the top and the two sides, with no tunnelling, diffusion or count of equivalent paths. Where two fragments meet, a constant is per site, and is to be multiplied by both coverages. The adsorbate's atoms vibrate harmonically on a rigid slab, with imaginary modes and those under 50 cm⁻¹ raised to that, which understates the entropy of what is loosely bound. They leave out the layer's own vibrations and the entropy of its arrangements. The products apart have no energy here, so no rise to them is counted.", "°C": [200, 300, 400], "forward": {"rev-vdW-DF2_zero_point_change_to_the_top_eV": -0.08, "rev-vdW-DF2_prefactor_over_the_top_at_300_°C_per_s": "3.4e+09", "log10_rate_constant_per_s": {"rev-vdW-DF2": [2.4, 3.6, 4.5], "r²SCAN+rVV10": [7.2, 7.6, 7.9], "optB88-vdW": [-1.6, 0.3, 1.6], "RPBE": [-28.0, -21.5, -16.9], "range": [35.2, 29.1, 24.8], "range_without_RPBE": [8.8, 7.3, 6.3]}}, "from_the_gas": {"about": "Of an ideal gas that is trapped at every collision, and then either leaves or takes this step, on 15 sites a nm². It assumes a free way to where the path begins, which may be a ready hole in the layer, so the real chance may be orders of magnitude lower.", "collisions_per_site_and_s_at_10_Pa": [4100.0, 3800.0, 3500.0], "log10_chance_per_collision_if_the_way_in_is_free": {"rev-vdW-DF2": [-5.3, -5.8, -6.1], "r²SCAN+rVV10": [0.0, -0.1, -0.9], "optB88-vdW": [-6.7, -7.0, -7.1], "RPBE": [-51.6, -44.0, -38.7], "range": [51.6, 43.9, 37.8], "range_without_RPBE": [6.7, 6.9, 6.2]}}}, "in_rev-vdW-DF2": {"apart": {"Ir(MeCp)(cod)*": "it lies clear of the slab"}, "along_the_path": {"before": {"eV_against_the_top_on_the_structures_mesh": -0.3, "parting_Ir1–C7_Å": 2.2, "bonded": "Ir to 4 Ir; C to 1 Ir (×6)"}, "top": {"eV_against_the_top_on_the_structures_mesh": 0.0, "parting_Ir1–C7_Å": 2.72, "bonded": "Ir to 5 Ir; C to 1 Ir (×6)"}, "after": {"eV_against_the_top_on_the_structures_mesh": -0.2, "parting_Ir1–C7_Å": 3.16, "bonded": "Ir to 5 Ir; C to 1 Ir (×6)"}}, "at_the_top": {"bonds_to_the_slab_Å": {"Ir1–Ir(s)": [2.56, 2.65, 2.67, 2.71, 2.84], "C6–Ir(s)": [2.16], "C9–Ir(s)": [2.17], "C11–Ir(s)": [2.12], "C13–Ir(s)": [2.19], "C17–Ir(s)": [2.13], "C25–Ir(s)": [2.15]}, "own_bonds_Å": {"C2–C6": 1.51, "C6–C7": 1.48, "C7–C9": 1.48, "C9–C11": 1.52, "C6–C13": 1.46, "C11–C13": 1.48, "Ir1–C15": 2.12, "C15–C17": 1.51, "C17–C19": 1.53, "C19–C22": 1.55, "C22–C25": 1.53, "Ir1–C27": 2.17, "C25–C27": 1.5, "C27–C29": 1.55, "C15–C32": 1.53, "C29–C32": 1.54}, "bader_charge_e": -0.49, "bader_charges_e": {"Ir1": 0.23, "C2": 0.04, "C6": -0.06, "C7": -0.1, "C9": -0.09, "C11": -0.08, "C13": -0.1, "C15": -0.09, "C17": -0.08, "C19": 0.04, "C22": 0.04, "C25": -0.1, "C27": -0.1, "C29": 0.03, "C32": 0.04}, "work_function_eV": {"the_layer_alone": 3.64, "with_it": 3.64}, "wavenumbers_cm-1": "200i 90 106 123 133 139 155 171 180 195 230 240 252 265 285 309 325 343 375 392 403 409 440 471 505 537 581 599 617 648 650 686 752 754 783 799 812 850 854 882 897 909 913 922 927 939 950 971 980 993 1004 1004 1021 1026 1044 1072 1103 1120 1135 1156 1175 1196 1198 1212 1213 1236 1242 1258 1270 1283 1291 1296 1314 1324 1332 1351 1357 1422 1427 1429 1439 1444 1469 2872 2876 2885 2893 2894 2908 2909 2924 2927 2946 2948 2957 2967 2977 2993 3026 3032 3034 3163", "to_the_nearest_spectators_Å": ["H21–H(l) 1.89", "H3–H(l) 2.32", "H16–H(l) 2.38"], "structure_Å": "Ir1 0.00 0.00 0.76; C2 3.93 0.77 3.03; H3 3.37 1.69 2.83; H4 3.63 0.42 4.04; H5 4.99 1.03 3.06; C6 3.67 -0.33 2.03; C7 2.34 -0.91 1.81; H8 1.61 -0.73 2.59; C9 2.52 -2.27 1.26; H10 1.72 -3.00 1.42; C11 3.93 -2.70 1.61; H12 4.03 -3.55 2.30; C13 4.62 -1.43 1.94; H14 5.57 -1.42 2.48; C15 -0.50 1.33 2.33; H16 -0.05 2.31 2.08; C17 -2.00 1.46 2.19; H18 -2.31 2.50 2.36; C19 -2.87 0.57 3.09; H20 -2.47 0.67 4.11; H21 -3.87 1.03 3.16; C22 -3.06 -0.94 2.77; H23 -3.99 -1.10 2.20; H24 -3.24 -1.45 3.74; C25 -1.94 -1.71 2.07; H26 -2.11 -2.79 2.23; C27 -0.54 -1.31 2.40; H28 0.11 -2.19 2.23; C29 -0.26 -0.69 3.79; H30 0.60 -1.20 4.26; H31 -1.11 -0.89 4.46; C32 0.02 0.82 3.67; H33 -0.43 1.39 4.52; H34 1.10 1.01 3.73; Ir(s) -0.26 1.48 -1.65; Ir(s) 0.32 -1.17 -1.66; Ir(s) 2.15 0.56 -0.73; Ir(s) -2.28 1.16 0.09; Ir(s) -1.77 -1.66 -0.08; Ir(s) 4.62 -0.26 0.09; Ir(s) 2.77 -2.05 -0.88; Ir(s) 5.15 -3.02 -0.09; H(l) -4.64 0.70 1.46; H(l) 4.17 3.75 2.10; H(l) -0.22 4.42 0.99"}}, "notes": ["Ir(MeCp)(cod)* is bound differently on the clean face (Ir to 4 Ir; C to 1 Ir (×6)), so the two faces' values are of unlike states.", "The two faces' tops are bound in unlike ways, so their difference includes a change of path.", "In RPBE the reactant lies above the free molecule at this structure, so barriers and rates from that state mean little there."], "doubts": ["The barrier to getting through the layer from the gas has no estimate here, and may be what limits this step."], "notes_on_the_results": {"doubts": ["Ir(MeCp)(cod)* on the clean face has a ring that lies on the slab, and holds its Ir by only one carbon, so it's well on the way to splitting."]}, "run_times": ["a search for a fragment's layers with the learned potential PET-MAD (200 atoms): 4,865 s on 16 vCPUs (AMD EPYC).", "anneals by molecular dynamics, and relaxations with a learned potential, and not DFT (148 atoms): 34 s on one shared H100.", "relaxations with a learned potential, and not DFT (148 atoms): 1 s on one shared H100.", "rev-vdW-DF2 relaxation of a slab in our DFT code, 4 runs (148 atoms): 391 to 1,111 s each on 16 vCPUs (AMD EPYC, Intel Xeon).", "rev-vdW-DF2 single point on a slab in our DFT code, with a search for lower electronic states, 4 runs (148 to 182 atoms): 205 to 1,088 s each on 16 vCPUs (AMD EPYC, Intel Xeon).", "a search for a fragment's poses with the learned potential PET-MAD (154 atoms): 2,899 s on 16 vCPUs (Intel Xeon).", "a search for a step's saddles with the learned potential PET-MAD, 2 runs (154 to 182 atoms): 1,415 to 5,306 s each on 16 vCPUs (AMD EPYC, Intel Xeon).", "a search for a fragment's poses among spectators with the learned potential PET-MAD (182 atoms): 4,275 s on 16 vCPUs (Intel Xeon).", "rev-vdW-DF2 search for a saddle and its ends in our DFT code, with the learned potential PET-MAD choosing the steps (182 atoms): 1,327 s on 16 vCPUs (AMD EPYC).", "r²SCAN+rVV10 single point on a slab in our DFT code, with a search for lower electronic states, 2 runs (148 to 182 atoms): 301 to 312 s each on 16 vCPUs (AMD EPYC).", "optB88-vdW single point on a slab in our DFT code, with a search for lower electronic states, 2 runs (148 to 182 atoms): 103 to 192 s each on 16 vCPUs (AMD EPYC, Intel Xeon).", "RPBE single point on a slab in our DFT code, with a search for lower electronic states, 2 runs (148 to 182 atoms): 74 to 100 s each on 16 vCPUs (AMD EPYC).", "rev-vdW-DF2 force constants of an adsorbate by finite differences in our DFT code, 6 runs (182 atoms): 1,469 to 3,879 s each on 16 vCPUs (AMD EPYC, Intel Xeon)."]}